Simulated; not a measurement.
{"formula": "CdInSbTe", "space_group": "R3m", "property": "point defect", "of": {"defect": "Mg on In's site"}, "method": {"name": "r²SCAN+rVV10 supercell at one k-point, searched from several starting structures in PBEsol, corrected for its size, and set against HSE06's band edges", "program": "VASP 6.6.1, with our DFT code for the band edges and the permittivity, and pydefect 0.10.1 for the correction", "known_error": "Twenty-four acceptors' levels were 0.26 eV from measured ones on average, and mostly too deep; formation energies were 0.5 eV off for Schottky and Frenkel pairs, nearly all in halides, and a like calculation of neutral oxygen vacancies was 0.8 eV off."}, "notes": ["Only the nearest neighbours are listed, so longer bonds may be left out.", "The remaining notes are on the crystal's structure and ground state.", "The ground state's two gaps alone don't show whether spin–orbit coupling has inverted the bands.", "Without spin–orbit coupling, a narrow gap in r²SCAN+rVV10 of a compound of Sb, Te, Hg or Tl can be too wide as well as too narrow.", "With spin–orbit coupling a gap in r²SCAN+rVV10 is usually too narrow, unless the bands are inverted, so it needn't be nearer the real one than the gap without."], "caution": "Some of these results are doubtful; see the notes after them.", "structure": {"cell": {"a": 4.605, "c": 22.666}, "sites": [["Cd", "3a", 0, 0, 0], ["In", "3a", 0, 0, 0.4961], ["Sb", "3a", 0, 0, 0.123], ["Te", "3a", 0, 0, 0.6217]], "relaxed_in": "r²SCAN+rVV10", "starting_structure": "a calculated one, made by putting other elements into a structure from the Materials Project or the Crystallography Open Database and relaxing it with the learned potential PET-OMat"}, "values": {"host_band_gap_eV": 0.81, "stable_charges": [0, -1], "transition_levels": [{"charges": "0/-1", "above_valence_band_eV": 0.03, "below_conduction_band_eV": 0.78, "kind": "shallow acceptor"}], "formation_energy_with_fermi_level_at_valence_band_top_eV": {"0": 1.06, "-1": 1.09}, "formation_energy_with_fermi_level_in_mid_gap_eV": 0.69, "growth_for_these_energies": {"favours_the_defect": "most", "chemical_potentials_from_elements_at_0_K_eV": {"Mg": -1.02, "In": -0.24}, "in_equilibrium_with": ["the phases into which the crystal would decompose, in its place", "solid CdTe from the Materials Project", "solid InSb from the Materials Project", "solid CdSb from the Materials Project", "solid MgTe from the Materials Project"]}}, "ground_state": {"method": "r²SCAN+rVV10", "program": "our DFT code", "energy_above_hull_meV_per_atom": 17, "magnetic_order": "none"}, "notes_on_the_results": {"notes": ["Charges from +1 to −1 were calculated, in a supercell of 48 atoms whose images lie 12.2 Å apart. There, at one mean-value k-point, away from Γ, VASP relaxed eight defect structures with PBEsol, and then, with r²SCAN+rVV10, the best at each charge that the defect held. A relaxation stops, often at its first step in the second functional, once it is predicted to gain under 4 meV more in the first or 8 meV in the second, and that gain is counted. One that runs out of steps may have up to 50 meV left. The size correction (after Kumagai and Oba) uses a static permittivity of 13.3 to 13.8 by axis. Across a direct gap of only 0.54 eV that permittivity may be too large, and so the correction too small.", "Aligned by the mean electrostatic potential, HSE06's valence-band top lies 0.15 eV below r²SCAN+rVV10's, and its conduction-band bottom 0.15 eV above r²SCAN+rVV10's, whose gap is 0.51 eV with the supercell's settings. These values leave out spin–orbit coupling, which narrows the ground state's gap by 0.23 eV. Unless it is said below, a deep level stays put while those edges move, so its depth changes by that edge's shift.", "The level (0/−1) is shallow: no deeper state of its hole was found by a search that began in PBEsol, and a hydrogen-like model with a calculated band mass of 0.44 free-electron masses binds it by roughly 0.032 eV.", "At a charge of −1, it has 1 Te at 2.74 Å and 3 Sb at 2.77 Å, where In had 3 Sb at 2.81 Å and 1 Te at 2.85 Å.", "These energies put the crystal 17 meV per atom above its competing phases of other formulas, which is within the functional's error, so it is taken as level with them, which narrows the chemical potentials' range or fixes them."]}, "run_times": {"this_property": ["Our DFT code, r²SCAN single point, 2 runs (4 atoms): 4 s (64 k-points) and 8 s (256 k-points) on 4 vCPUs (Intel Xeon 6975P-C).", "Our DFT code, r²SCAN single point with band energies, 3 runs (4 atoms, 196 k-points): from 5 s (bands at 3 k-points) to 24 s (bands at 98 k-points) on 4 vCPUs, summing to 34 s.", "Our DFT code, HSE06 single point (4 atoms, 108 k-points): 27 s on 16 vCPUs (AMD EPYC).", "Our DFT code, r²SCAN DFPT Γ-point phonons, permittivity and Born charges with their ground state (4 atoms, 256 k-points, further k-points of its own for the field's response): 2.1 min on 4 vCPUs (Intel Xeon 6975P-C).", "pydefect, finite-size charge corrections, 7 runs: 2 to 3 s each on 4 vCPUs (AMD EPYC), summing to 16 s.", "Its runs, timed or not, include those on the perfect crystal, and any on an element, but not those behind its hull of competing phases."]}}